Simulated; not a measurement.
{"series": "Permittivity and gap: rutile TiO₂ with 1 Sc for Ti in 16 formula units, made neutral, in the lowest arrangement found, stress-free", "what_changes": "what makes it neutral", "about": "These values are gathered from the members' own records, and the series may have further members that aren't given here. A pair of members is compared in the methods that have both. The methods disagree on it if two put it in opposite orders, each by more than any stated margin, and it's otherwise too close to tell if one is within that margin. Signs are counted likewise. A percentage is null where the mean size is within the margin. Agreement between methods doesn't show that they're right.", "quantities": [{"quantity": "1000 over the mean static permittivity"}, {"quantity": "the permittivity between fields of ±1 MV/cm along the most polarisable axis", "methods_and_checks": ["DFT in VASP at 0 K, in small ordered cells, from structures that the learned potential PET-MAD proposed. Each functional has its own relaxations. Of the checks against measurements that bear on such cells, r²SCAN+rVV10 passed none and missed 1, as the members' records say. A doped cell is one arrangement in one shape of cell, either of which can decide the sign of a change."], "agreement": {"margin": 7.3, "all methods": {"on_each_pair's_order": {"agree": 22, "disagree": 0, "too_close_to_tell": 6}}}}, {"quantity": "the gap, in eV", "methods_and_checks": ["DFT in VASP at 0 K, in small ordered cells, from structures that the learned potential PET-MAD proposed. Each functional has its own relaxations, but for the hybrids and any G₀W₀, which are on the r²SCAN+rVV10 structures. Of the checks against measurements that bear on such cells, HSE06 passed 1 and missed none, as the members' records say. A doped cell is one arrangement in one shape of cell, either of which can decide the sign of a change."], "agreement": {"margin": 0.02, "all methods": {"on_each_pair's_order": {"agree": 18, "disagree": 4, "too_close_to_tell": 6}}}}]}